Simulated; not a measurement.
{"formula": "Ca3Pt3Al8", "space_group": "C2/m", "property": "Bader charges", "method": {"name": "r²SCAN, with Bader's analysis of the density", "program": "our DFT code", "known_error": "In our tests on over 100 crystals, our DFT code's and VASP's mean charges of an element differed by 0.01 e in the median, and by about 0.3 e at most, in perchlorates, where our DFT code's match a calculation with all the electrons."}, "notes": ["Sites are numbered by element in the order of the structure's list, and are given only where an element's atoms differ by 0.05 e or more.", "A Bader charge is not an oxidation state: in a salt it's usually smaller, and in an alloy it also counts how the atoms share the space.", "Our own script averages the atoms' charges, and gives any maximum of the density on a bond between two like atoms of a non-metal or metalloid to those atoms.", "Electrons between the atoms, as in an electride, count as an atom's unless the density has a maximum there.", "The values leave out spin–orbit coupling."], "structure": {"cell": {"a": 15.752, "b": 4.42, "c": 9.008, "beta": 123.91}, "sites": [["Ca", "2a", 0, 0, 0], ["Ca", "4i", 0.2858, 0, 0.2949], ["Pt", "2c", 0, 0, 0.5], ["Pt", "4i", 0.3426, 0, 0.9994], ["Al", "4i", 0.1331, 0, 0.423], ["Al", "4i", 0.1457, 0, 0.8524], ["Al", "4i", 0.3467, 0, 0.7219], ["Al", "4i", 0.4937, 0, 0.3269]], "relaxed_in": "r²SCAN", "starting_structure": "a calculated one from the Alexandria database"}, "values": {"mean_charges_e": {"Ca": 1.33, "Pt": -3.53, "Al": 0.83}, "charges_of_unlike_sites_e": {"Ca1": 1.38, "Ca2": 1.3, "Pt1": -4.07, "Pt2": -3.26, "Al1": 0.09, "Al2": 1.69, "Al3": 0.06, "Al4": 1.48}, "mean_basin_volumes_Å3": {"Ca": 13.2, "Pt": 36.7, "Al": 13.8}}, "ground_state": {"method": "r²SCAN", "program": "our DFT code", "energy_above_hull_meV_per_atom": 85, "magnetic_order": "none"}, "run_times": {"this_property": ["Our DFT code, r²SCAN single point with Bader charges (14 atoms, 360 k-points): 13 s on 16 vCPUs (AMD EPYC)."]}}